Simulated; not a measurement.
{"formula": "FePO4", "space_group": "Cmcm", "property": "quasiparticle band gap", "method": {"name": "G₀W₀ from r²SCAN, without phonons or spin–orbit coupling, but for the values that name the coupling", "program": "VASP 6.6.1", "known_error": "In our tests on 16 magnetic insulators of 3d metals, G₀W₀ from r²SCAN missed the measured gap, mostly an optical one, by 0.35 eV on average and by 1.1 at worst, and was usually too narrow."}, "notes": ["The d orbitals of Fe are filled as in the ground state, but neither r²SCAN nor G₀W₀ has a U.", "Excitations within a partly filled d shell can absorb light far below this gap.", "VASP gives the quasiparticle levels, in the ground state's magnetic order, and our own scripts extrapolate them in k-points and basis and interpolate them between k-points.", "Coordinates of k are in the reciprocal axes of the conventional cell.", "The remaining notes are on the crystal's structure and ground state.", "r²SCAN+U can choose the wrong magnetic order, or give one to a crystal that really has none."], "caution": "Some of these results are doubtful; see the notes after them.", "values": {"band_gap_eV": 3.42, "gap_type": "indirect, but nearly direct", "valence_top_at": "zone-boundary point k = (0, 1, 0.5)", "conduction_bottom_at": "zone-boundary point k = (0, 1, 0)", "least_direct_gap_eV": 3.44, "least_direct_gap_at": "zone-boundary point k = (0, 1, 0.5)", "numerical_error_eV": 0.1, "band_gap_with_spin_orbit_eV": 3.42, "band_gap_in_r²SCAN_eV": 1.56, "quasiparticle_weight_at_valence_top": 0.7, "quasiparticle_weight_at_conduction_bottom": 0.62}, "structure": {"cell": {"a": 5.233, "b": 7.805, "c": 6.363}, "sites": [["Fe", "4a", 0, 0, 0], ["P", "4c", 0, 0.3491, 0.25], ["O", "8f", 0, 0.2423, 0.0511], ["O", "8g", 0.2432, 0.4659, 0.25]], "relaxed_in": "r²SCAN+U (U = 2.5 eV on Fe)", "starting_structure": "a calculated one from the Materials Project"}, "ground_state": {"method": "r²SCAN+U", "program": "our DFT code", "energy_above_hull_meV_per_atom": 0, "band_gap_eV": 2.32, "magnetic_order": "antiferromagnetic"}, "notes_on_the_results": {"notes": ["Other k-points, in another valley or along a flat band, lie so near an edge in energy that whether the gap is direct is too close to tell.", "By their charge within the atoms' spheres, the states at the top are 58% O p and 25% Fe d, and those at the bottom 86% Fe d. In these runs r²SCAN's own gap is 1.56 eV. The electrons' permittivity ε∞, in the RPA on r²SCAN's orbitals, is 4.3 on the finest mesh, and 4.6 on the one before. The quasiparticles' weights Z are 0.70 at the top and 0.62 at the bottom.", "Convergence: meshes of 8 and 16 k-points, with the screening and the empty bands cut off at 100 eV, put the two edge states 3.61 eV apart. Extrapolating the mesh changes that by +0.01 eV, and extrapolating the basis by −0.20 eV. These steps are numerical, and only their sum is G₀W₀'s gap. The basis's effect was found on a coarse mesh, with cutoffs of up to 400 eV, and carried to these states by a fit on their orbitals. The gap's numerical error is about ±0.10 eV, mostly from the basis.", "With spin–orbit coupling and the spins along c, the gap is 3.42 eV. The shifts are those of like states in PBEsol+U, at the edges' k-points and others near them in energy. They are found in a fixed potential, so any reordering of the d orbitals is left out. Self-consistent r²SCAN+U was tried first, but didn't finish, or didn't reach this state or find its like levels.", "The remaining notes are on the crystal's structure and ground state.", "In rougher runs, whose k-points may differ, another magnetic order lies only 2.6 meV per Fe above the one that is given, and has a gap in r²SCAN+U that is about 0.3 eV narrower."]}, "run_times": {"this_property": ["Our DFT code, r²SCAN+U single point with band energies (12 atoms, 320 k-points, bands at 2 k-points, spin-polarised): 10 s on 16 vCPUs (AMD EPYC)."]}}